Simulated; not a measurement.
{"formula": "C23H45N3O3", "space_group": "P1", "property": "band gap", "method": {"name": "HSE06, without phonons or spin–orbit coupling, but for the values that name the coupling", "program": "dft", "known_error": "In our tests on crystals of molecules or rare-gas atoms, HSE06's gap was 2 to 4.6 eV narrower than our G₀W₀'s and 3.8 narrower than one measured band gap, though 0.3 above one edge of absorption."}, "notes": ["Coordinates of k are in the reciprocal axes of the conventional cell."], "caution": "The crystal's structure or ground state is in some doubt; see the notes after the results.", "values": {"band_gap_eV": 6.39, "gap_type": "indirect", "valence_top_at": "zone-boundary point k = (0, 0, 0.5)", "conduction_bottom_at": "zone-boundary point k = (0, 0.5, 0)", "least_direct_gap_eV": 6.53, "least_direct_gap_at": "zone-boundary point k = (0, 0, 0.5)", "band_gap_with_spin_orbit_eV": 6.39}, "structure": {"cell": {"a": 4.975, "b": 5.004, "c": 25.512, "alpha": 83.82, "beta": 87.49, "gamma": 63.48}, "sites": [["C", "1a", 0, 0, 0], ["C", "1a", 0.0263, -0.0543, 0.2653], ["C", "1a", 0.0736, -0.1006, 0.6262], ["C", "1a", 0.0999, 0.5202, 0.4989], ["C", "1a", 0.094, 0.0332, 0.0542], ["C", "1a", 0.1328, 0.6828, 0.9229], ["C", "1a", 0.107, 0.7803, 0.0939], ["C", "1a", 0.2044, 0.5796, 0.5497], ["C", "1a", 0.2267, 0.7171, 0.9768], ["C", "1a", 0.2607, 0.3679, 0.8454], ["C", "1a", 0.3582, 0.4026, 0.899], ["C", "1a", 0.4102, 0.5858, 0.3275], ["C", "1a", 0.4613, 0.298, 0.361], ["C", "1a", 0.4211, 0.3601, 0.1572], ["C", "1a", 0.485, 0.0851, 0.822], ["C", "1a", 0.724, 0.197, 0.3987], ["C", "1a", 0.6968, 0.2833, 0.1902], ["C", "1a", 0.7271, 0.5018, 0.7263], ["C", "1a", 0.7622, -0.0747, 0.4357], ["C", "1a", 0.7774, 0.0007, 0.2275], ["C", "1a", 0.8478, 0.1786, 0.6503], ["C", "1a", 0.9502, 0.218, 0.7031], ["C", "1a", 0.9701, 0.8542, 0.574], ["H", "1a", 0.0407, 0.3665, 0.8494], ["H", "1a", 0.1224, 0.7009, 0.6542], ["H", "1a", 0.0969, 0.882, 0.8959], ["H", "1a", 0.1169, 0.5036, 0.2803], ["H", "1a", 0.1691, 0.2211, 0.698], ["H", "1a", 0.198, 0.8324, 0.4488], ["H", "1a", 0.2693, 0.3114, 0.4849], ["H", "1a", 0.2655, 0.3797, 0.5779], ["H", "1a", 0.2879, -0.088, 0.6203], ["H", "1a", 0.2262, 0.5663, 0.8182], ["H", "1a", 0.2578, 0.3331, 0.3834], ["H", "1a", 0.2244, 0.4091, 0.1823], ["H", "1a", 0.2581, 0.5196, 1.004], ["H", "1a", 0.3122, 0.0379, 0.0521], ["H", "1a", 0.4102, 0.6062, 0.542], ["H", "1a", 0.3513, 0.7685, 0.3523], ["H", "1a", 0.3955, 0.2032, 0.9261], ["H", "1a", 0.4114, 0.0644, 0.7836], ["H", "1a", 0.4471, 0.7189, 0.974], ["H", "1a", 0.5006, 0.1215, 0.3357], ["H", "1a", 0.4527, 0.1693, 0.1359], ["H", "1a", 0.5172, 0.8841, 0.848], ["H", "1a", 0.5088, 0.5006, 0.7327], ["H", "1a", 0.5418, 0.6705, 0.1112], ["H", "1a", 0.5772, 0.4066, 0.8953], ["H", "1a", 0.6174, 0.5581, 0.3067], ["H", "1a", 0.5802, 0.019, 0.2508], ["H", "1a", 0.6314, 0.1697, 0.6554], ["H", "1a", 0.7047, 0.0845, 0.8169], ["H", "1a", 0.6896, 0.3778, 0.4231], ["H", "1a", 0.6553, 0.4711, 0.2128], ["H", "1a", 0.6907, 0.7016, 0.6997], ["H", "1a", 0.7602, 0.8329, 0.5799], ["H", "1a", 0.8036, 0.3777, 0.6227], ["H", "1a", 0.8043, 0.5263, 0.7641], ["H", "1a", 0.7812, 0.9968, 0.0035], ["H", "1a", 0.8416, 0.8058, 0.2053], ["H", "1a", 0.8932, 0.4963, 0.5055], ["H", "1a", 0.9321, 0.1503, 0.377], ["H", "1a", 0.8864, 0.2566, 0.1643], ["H", "1a", 0.9155, 0.0544, 0.5462], ["H", "1a", 0.9137, 0.6789, 0.9263], ["H", "1a", 0.9886, 0.0208, 0.7309], ["H", "1a", 0.9312, 0.2452, 0.0682], ["H", "1a", 0.9683, 0.1981, 0.9732], ["O", "1a", 0.0921, 0.1482, 0.2744], ["O", "1a", 0.5516, 0.8591, 0.4457], ["O", "1a", 0.8883, 0.7244, 0.1011], ["N", "1a", 0.1684, 0.668, 0.2897], ["N", "1a", 0.3668, 0.6205, 0.1199], ["N", "1a", 1.034, 0.7664, 0.4579]], "relaxed_in": "r²SCAN+rVV10", "starting_structure": "a measured one from the Crystallography Open Database"}, "ground_state": {"method": "r²SCAN+rVV10", "program": "dft", "energy_above_hull_meV_per_atom": 63, "band_gap_eV": 5.26, "magnetic_order": "none"}, "notes_on_the_results": {"notes": ["Spin–orbit coupling doesn't change the gap in r²SCAN on this structure, and so is taken not to change HSE06's.", "The remaining notes are on the crystal's structure and ground state.", "The crystal's relaxation moved far from the starting structure.", "Its volume ends 6% smaller than in the measured structure from which it began. The calculation leaves out thermal and zero-point expansion."]}, "run_times": {"this_property": ["HSE06 single point with band energies (74 atoms, 16 k-points, bands at 5 k-points): 34 s on 32 vCPUs (AMD EPYC).", "r²SCAN single point, 2 runs (74 atoms): 13 s (25 k-points) and 44 s (96 k-points) on 16 vCPUs (AMD EPYC).", "r²SCAN single point with band energies, 2 runs (74 atoms, 25 k-points): 24 s (bands at 29 k-points) and 41 s (bands at 82 k-points) on 16 vCPUs (AMD EPYC).", "r²SCAN+SOC single point with band energies (74 atoms, 25 k-points, with a search for the band edges over many further k-points): 96 s on 16 vCPUs (AMD EPYC).", "Together these used 76 vCPU-minutes.", "Of these, the runs added for a study of the band edges with spin–orbit coupling (methods run: r²SCAN, r²SCAN+SOC) used 58 vCPU-minutes.", "A calculation may also rest on runs that weren't added for it."]}}